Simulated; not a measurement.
{"formula": "NbO2", "space_group": "P2_1/c", "property": "surface energy and band edges", "of": {"face": "(0 0 1)", "termination": "2 O, with Nb at 0.58 Å beneath it as cut"}, "method": {"name": "r²SCAN on a slab", "program": "dft"}, "notes": ["The cut breaks 14.5 Nb–O (2.01 to 2.18 Å) and 3.6 Nb–Nb (2.69 Å) bonds per nm², for the two new faces together.", "The slab is bare and stoichiometric. A learned potential (PET-OMat) chose its cut and starting positions, from which r²SCAN relaxed it."], "caution": "Some of these results are doubtful; see the notes after them.", "values": {"surface_energy_J_per_m2": null, "ionisation_energy_eV": null, "electron_affinity_eV": null}, "structure": {"cell": {"a": 5.692, "b": 4.845, "c": 5.7, "beta": 116.53}, "sites": [["Nb", "4e", 0.2309, 0.0227, 0.2156], ["O", "4e", 0.1242, 0.7281, 0.404], ["O", "4e", 0.4045, 0.1997, 0.6083]], "relaxed_in": "r²SCAN", "starting_structure": "a calculated one from the Open Quantum Materials Database", "slab": {"atoms": 36, "thickness_A": 15.3, "surface_cell": {"a": 4.85, "b": 5.69, "gamma": 90.0}}}, "ground_state": {"method": "r²SCAN", "program": "dft", "energy_above_hull_meV_per_atom": 0, "magnetic_order": "none"}, "notes_on_the_results": {"notes": ["More than 3.5 Å below the face, neighbouring atoms move 0.5 Å against each other as the slab relaxes, so it may no longer be a piece of this crystal. So its figures are unreliable, and none is given as a value.", "The remaining notes are on the crystal's structure and ground state.", "In r²SCAN, a gap as narrow as this crystal's is often half the real one, or less."], "on_the_method": {"known_error": "None applies, since it gives no value."}}, "run_times": {"this_property": ["The learned potential PET-OMat, first guess at the structure, which DFT may not use (12 atoms): 11 s on 4 vCPUs (AMD EPYC).", "The learned potential PET-OMat, screening and relaxations of candidate slabs, 3 runs (at most 128 atoms): from 62 s (1 face) to 5.2 min (12 faces) on 16 vCPUs, summing to 7.8 min.", "r²SCAN relaxation in a fixed cell, 5 runs (cell with vacuum): from 47 s (36 atoms, 16 k-points, 12 steps) to 73 s (60 atoms, 20 k-points, 9 steps) on 16 vCPUs (AMD EPYC), summing to 5.3 min.", "r²SCAN single point, 5 runs (cell with vacuum): from 21 s (36 atoms, 30 k-points) to 48 s (60 atoms, 25 k-points) on 16 vCPUs (AMD EPYC), summing to 2.8 min.", "r²SCAN single point, 5 runs: from 11 s (12 atoms, 175 k-points) to 44 s (36 atoms, 12 k-points, cell with vacuum) on 4 vCPUs (AMD EPYC), summing to 2.0 min.", "r²SCAN single point with band energies, 2 runs (60 atoms, cell with vacuum): 98 s (30 k-points, bands at 28 k-points) and 2.0 min (25 k-points, bands at 38 k-points) on 16 vCPUs (AMD EPYC).", "r²SCAN single point with band energies (12 atoms, 126 k-points, bands at 1 k-point): 8 s on 4 vCPUs (AMD EPYC).", "HSE06 single point with band energies (12 atoms, 126 k-points, bands at 3 k-points): 28 s on 16 vCPUs (AMD EPYC).", "HSE06 single point, 2 runs (36 atoms, cell with vacuum): 4.3 min (9 k-points) and 6.0 min (12 k-points) on 16 vCPUs (AMD EPYC).", "Together these used 8.2 vCPU-hours.", "These runs were for 3 cuts of its faces together."]}}